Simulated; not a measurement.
{"formula": "KIn3Cr2O8(OH)6", "space_group": "R-3m", "property": "electric field gradients and quadrupole couplings", "method": {"name": "r²SCAN", "program": "dft", "known_error": "In our tests on 74 crystals, 83 quadrupole couplings of various elements lay typically 10% from the measured ones, and within 25% four times in five, though small ones can be far off."}, "notes": ["The gradients are for atoms at rest. Vzz is the tensor's principal value of largest size. A coupling is the size of eQVzz/h, for the isotope's tabulated quadrupole moment Q (Stone, IAEA, INDC(NDS)-0833, 2021). A site's number counts its element's sites in the structure's order.", "Spin–orbit coupling is left out, which can move the gradients at and beside In. In our tests it moved some heavy elements' by next to nothing, and Bi's in Bi₂Se₃ by over half.", "Our tests had no ²H. Where water or a CH₃, NH₃ or NH₄ group turns, a measured coupling is an average, and can be far smaller.", "The remaining notes are on the crystal's structure and ground state.", "In a chromate or an alkali metal's vanadate, the gap in r²SCAN can be too wide, as four were by 15 to 23% in our tests."], "caution": "Some of these results are doubtful; see the notes after them.", "values": {"sites": {"K": {"Vzz_1e21_V_per_m2": -1.17, "asymmetry": 0.0, "isotope": "39K", "quadrupole_coupling_size_MHz": 1.7, "highest_NQR_line_MHz": 0.852}, "In": {"Vzz_1e21_V_per_m2": 9.13, "asymmetry": 0.2, "Vzz_axis": "at 82° to its shortest bond (to O)", "isotope": "115In", "quadrupole_coupling_size_MHz": 170, "highest_NQR_line_MHz": 28.3}, "Cr": {"Vzz_1e21_V_per_m2": -0.93, "asymmetry": 0.0, "isotope": "53Cr", "quadrupole_coupling_size_MHz": 3.37, "highest_NQR_line_MHz": 1.69}, "O1": {"Vzz_1e21_V_per_m2": 3.01, "asymmetry": 0.0, "isotope": "17O", "quadrupole_coupling_size_MHz": 1.86, "highest_NQR_line_MHz": 0.559}, "O2": {"Vzz_1e21_V_per_m2": 4.3, "asymmetry": 0.19, "isotope": "17O", "quadrupole_coupling_size_MHz": 2.66, "highest_NQR_line_MHz": 0.793}, "O3": {"Vzz_1e21_V_per_m2": -11.3, "asymmetry": 0.89, "isotope": "17O", "quadrupole_coupling_size_MHz": 7.03, "highest_NQR_line_MHz": 1.89}, "H": {"Vzz_1e21_V_per_m2": 3.89, "asymmetry": 0.08, "isotope": "2H", "quadrupole_coupling_size_MHz": 0.269, "highest_NQR_line_MHz": 0.207}}}, "structure": {"cell": {"a": 7.824, "c": 17.673}, "sites": [["K", "3a", 0, 0, 0], ["In", "9d", 0.5, 0, 0.5], ["Cr", "6c", 0, 0, 0.3169], ["O", "6c", 0, 0, 0.4087], ["O", "18h", 0.1139, 0.8861, 0.7157], ["O", "18h", 0.127, 0.873, 0.1327], ["H", "18h", 0.1385, 0.8615, 0.5519]], "relaxed_in": "r²SCAN", "starting_structure": "a calculated one from the Materials Cloud three-dimensional crystals database, as copied in the data set Massive Atomic Diversity"}, "ground_state": {"method": "r²SCAN", "program": "dft", "energy_above_hull_meV_per_atom": 0, "magnetic_order": "none"}, "notes_on_the_results": {"notes": ["By Löwdin's projections, In's p orbital along the axis of Vzz holds 0.37 electrons, and the two across it 0.38 each on average. These counts move charge from anions to cations, so they compare only between sites with like neighbours, and to about 0.03 electron. In our tests an imbalance of under 0.2 electron followed the gradient poorly.", "Where the asymmetry is near 1, Vzz's sign and axis say little."]}, "run_times": {"this_property": ["r²SCAN single point with electric field gradients (26 atoms, 5×5×5 k-mesh): 17 s on 4 vCPUs (AMD EPYC).", "r²SCAN single point (26 atoms, 5×5×5 k-mesh): 21 s on 4 vCPUs (AMD EPYC).", "Together these used 2.5 vCPU-minutes."]}}